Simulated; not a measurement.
{"formula": "Cd2ZnS3", "space_group": "Imm2", "property": "point defect", "of": {"defect": "S vacancy", "site": ["S", "2b", 0, 0.5, 0.7219]}, "method": {"name": "r²SCAN supercell at one k-point, searched from several starting structures in PBEsol, corrected for its size, and set against HSE06's band edges", "program": "VASP 6.6.1, with our DFT code for the band edges and the permittivity, and pydefect 0.10.1 for the correction", "known_error": "Seven anion vacancies' levels were 0.6 eV from measured ones on average; formation energies were 0.5 eV off for Schottky and Frenkel pairs, nearly all in halides, and a like calculation of neutral oxygen vacancies was 0.8 eV off."}, "notes": ["The remaining notes are on the crystal's structure and ground state.", "The gap in r²SCAN is typically 20 to 30% too narrow, by our tests."], "caution": "Some of these results are doubtful; see the notes after them.", "structure": {"cell": {"a": 4.013, "b": 12.119, "c": 5.743}, "sites": [["Cd", "4d", 0, 0.3368, 0], ["Zn", "2a", 0, 0, 0.0013], ["S", "2b", 0, 0.5, 0.7219], ["S", "4d", 0, 0.1578, 0.7689]], "relaxed_in": "r²SCAN", "starting_structure": "a calculated one from the Alexandria database"}, "values": {"host_band_gap_eV": 2.37, "stable_charges": [2, 0], "further_charges_may_be_stable": true, "transition_levels": [{"charges": "+2/0", "above_valence_band_eV": 1.43, "below_conduction_band_eV": 0.93}], "formation_energy_with_fermi_level_at_valence_band_top_eV": {"+2": -1.17, "+1": 0.63, "0": 1.7}, "formation_energy_with_fermi_level_in_mid_gap_eV": 1.2, "growth_for_these_energies": {"favours_the_defect": "most", "chemical_potentials_from_elements_at_0_K_eV": {"S": -1.62}, "in_equilibrium_with": ["the phases into which the crystal would decompose, in its place", "elemental Cd", "solid CdS from the Materials Project"]}, "opposite_growth": {"chemical_potentials_from_elements_at_0_K_eV": {"S": 0.0}, "in_equilibrium_with": ["the phases into which the crystal would decompose, in its place", "elemental S"], "adds_to_formation_energy_eV": 1.62}, "capture_of_a_carrier": {"charge_before": 1, "captures": "electron", "zero_phonon_line_eV": 1.29, "relaxation_energy_eV": 0.89, "mean_phonon_energy_meV": 16, "huang_rhys_factor": 56.5, "classical_barrier_to_nonradiative_capture_eV": 0.04, "emission_peak_if_radiative_eV": null, "emission_width_at_300_K_eV": null}}, "ground_state": {"method": "r²SCAN", "program": "our DFT code", "energy_above_hull_meV_per_atom": 12, "magnetic_order": "none"}, "notes_on_the_results": {"notes": ["Charges from +2 to 0 were calculated, in a supercell of 48 atoms whose images lie 9.9 Å apart. There, at one mean-value k-point, away from Γ, VASP relaxed eight defect structures with PBEsol, and then, with r²SCAN, the best at each charge that the defect held. A relaxation stops, often at its first step in the second functional, once it is predicted to gain under 4 meV more in the first or 8 meV in the second, and that gain is counted. One that runs out of steps may have up to 50 meV left. The size correction (after Kumagai and Oba) uses a static permittivity of 8.9 to 9.2 by axis. Of two sites it is on the one that is lowest at a charge of +2, by 0.15 eV in PBEsol. Its other charges were started only there, and on another site its levels may differ.", "Aligned by the mean electrostatic potential, HSE06's valence-band top lies 0.40 eV below r²SCAN's, and its conduction-band bottom 0.20 eV above r²SCAN's, whose gap is 1.76 eV with the supercell's settings. Unless it is said below, a deep level stays put while those edges move, so its depth changes by that edge's shift.", "The level (+2/0) takes more than one electron at once (negative U), and there the charge +1 lies 0.36 eV higher.", "At a charge of +2, its 2 nearest Zn (at first 2.37 Å away) move about 0.7 Å outwards, and its 2 nearest Cd (at first 2.54 Å away) move about 0.6 Å outwards. At a charge of 0, its 2 nearest Zn (at first 2.37 Å away) move about 0.45 Å outwards, and its 2 nearest Cd (at first 2.54 Å away) move about 0.65 Å inwards.", "These energies put the crystal 12 meV per atom above its competing phases of other formulas, which is within the functional's error, so it is taken as level with them, which narrows the chemical potentials' range or fixes them.", "At a charge of +1 the defect can capture an electron from the conduction-band bottom, which frees 1.29 eV. The atoms then move, by 6.8 amu^½ Å in mass-weighted distance, and give 0.89 eV to phonons, so the emission peaks at 0.40 eV. Of that relaxation, 0.12 eV is the correction for the cell's size, mostly for the ions' polarisation beyond it. The motion and its forces are only those within the cell. By the forces that set off that motion, the phonons' mean energy is 16 meV, and so the Huang–Rhys factor is 57. That makes the band 0.28 eV wide at half its height in the cold, and 0.51 eV at 300 K. The two states' parabolas cross 0.04 eV up, which is the classical barrier to capture without light. Any error in HSE06's gap passes into these energies. This capture is at the level (+1/0), 1.08 eV above the valence-band top and 1.29 eV below the conduction-band bottom. That isn't among the levels above, since the state at a charge of +1 misses being stable by 0.36 eV where it comes nearest. In that state, with one unpaired electron and 43% of the atoms' spin on two Cd, its 2 nearest Zn (at first 2.37 Å away) move about 0.55 Å outwards, and its 2 nearest Cd (at first 2.54 Å away) move about 0.2 Å inwards. Stiff modes rule the phonons' mean energy, so the Huang–Rhys factor is a lower bound. By these energies so much of what the capture frees goes to phonons that it would hardly give light, so its peak and width are only for information. In our tests in GaN, this method's emission peaks were 0.15 to 0.9 eV too low.", "No run was made at a negative charge, since the search stops where PBEsol shows no level of the defect's own for more electrons, so such a state isn't ruled out.", "With the Fermi level less than 0.58 eV above the valence-band top its energy is below zero, so it would form until it had pushed the Fermi level back."]}, "run_times": {"this_property": ["Our DFT code, r²SCAN single point (6 atoms, 64 k-points): 4 s on 4 vCPUs (Intel Xeon 6975P-C).", "Our DFT code, HSE06 single point (6 atoms, 72 k-points): 13 s on 16 vCPUs (AMD EPYC).", "Our DFT code, r²SCAN single point with band energies (6 atoms, 135 k-points, bands at 4 k-points): 7 s on 4 vCPUs (Intel Xeon 6975P-C).", "Our DFT code, r²SCAN DFPT Γ-point phonons, permittivity and Born charges with their ground state (6 atoms, 120 k-points, 540-point k-mesh for the density and further k-points of its own for the field's response): 2.2 min on 4 vCPUs (Intel Xeon 6975P-C).", "pydefect, finite-size charge corrections, 8 runs: 2 to 3 s each on 4 vCPUs, summing to 17 s.", "Its runs, timed or not, include those on the perfect crystal, and any on an element, but not those behind its hull of competing phases."]}}